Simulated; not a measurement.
{"formula": "Ag2PdCr2S6", "space_group": "C2/m", "property": "electric field gradients and quadrupole couplings", "method": {"name": "r²SCAN", "program": "dft", "known_error": "In our tests on 74 crystals, none a known magnet or with a U, 83 quadrupole couplings lay typically 10% from the measured ones, but small ones can be far off, and in four salts with nearly degenerate d orbitals Fe's Mössbauer splittings were mostly 1.6 to 3 times too large."}, "notes": ["The gradients are for atoms at rest. Vzz is the tensor's principal value of largest size. A coupling is the size of eQVzz/h, for the isotope's tabulated quadrupole moment Q (Stone, IAEA, INDC(NDS)-0833, 2021). A site's number counts its element's sites in the structure's order.", "The gradients are those of the magnetic state, whose order, uneven filling of the orbitals or slight distortion can give a site a gradient or an asymmetry that the structure's symmetry forbids. Where it makes a site's atoms differ, the largest is given. An NQR line leaves out the hyperfine field of that order, which would split it.", "The remaining notes are on the crystal's structure and ground state.", "r²SCAN can choose the wrong magnetic order, or give one to a crystal that really has none."], "caution": "The crystal's structure or ground state is in some doubt; see the notes after the results.", "values": {"sites": {"Ag": {"Vzz_1e21_V_per_m2": -20.2, "asymmetry": 0.07}, "Pd": {"Vzz_1e21_V_per_m2": null}, "Cr": {"Vzz_1e21_V_per_m2": 1.98, "asymmetry": 0.02, "isotope": "53Cr", "quadrupole_coupling_size_MHz": 7.19, "highest_NQR_line_MHz": 3.6}, "S1": {"Vzz_1e21_V_per_m2": 10.2, "asymmetry": 0.09, "Vzz_axis": "towards a neighbouring Pd", "isotope": "33S", "quadrupole_coupling_size_MHz": 17.1, "highest_NQR_line_MHz": 8.58}, "S2": {"Vzz_1e21_V_per_m2": 7.73, "asymmetry": 0.58, "Vzz_axis": "towards a neighbouring Pd", "isotope": "33S", "quadrupole_coupling_size_MHz": 13.0, "highest_NQR_line_MHz": 6.85}}}, "structure": {"cell": {"a": 6.089, "b": 10.389, "c": 7.16, "beta": 96.99}, "sites": [["Ag", "4g", 0, 0.1507, 0], ["Pd", "2c", 0, 0, 0.5], ["Cr", "4h", 0, 0.3426, 0.5], ["S", "4i", 0.3542, 0, 0.6917], ["S", "8j", 0.1403, 0.1678, 0.3223]], "relaxed_in": "r²SCAN", "starting_structure": "a calculated one from the Alexandria database"}, "ground_state": {"method": "r²SCAN", "program": "dft", "energy_above_hull_meV_per_atom": 52, "magnetic_order": "antiferromagnetic"}, "notes_on_the_results": {"notes": ["In 10²¹ V/m², Vzz comes out as +1.83 (asymmetry 0.15) at Pd. That isn't given as a value, since it's what is left of large parts that cancel, on which our codes have disagreed.", "By Löwdin's projections, S1's p orbital along the axis of Vzz holds 1.39 electrons, and the two across it 1.62 each on average; S2's p orbital along the axis of Vzz holds 1.44 electrons, and the two across it 1.61 each on average. These counts move charge from anions to cations, so they compare only between sites with like neighbours, and to about 0.03 electron. In our tests such counts followed large changes of a gradient, but not always those of about 10%.", "The remaining notes are on the crystal's structure and ground state.", "Without a U, the gap in r²SCAN of a compound with moments on an open d shell can be several times too narrow."]}, "run_times": {"this_property": ["r²SCAN single point with electric field gradients (22 atoms, 96 k-points, spin-polarised): 52 s on 16 vCPUs (AMD EPYC).", "r²SCAN single point (22 atoms, 96 k-points, spin-polarised): 61 s on 16 vCPUs (AMD EPYC).", "Together these used 30 vCPU-minutes."]}}